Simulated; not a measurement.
{"formula": "Ce5Am3N8", "space_group": "R-3m", "property": "band gap", "method": {"name": "HSE06, without phonons or spin–orbit coupling", "program": "dft", "known_error": "In our tests HSE06 left no gap in two magnets that are measured to have one of about 1 eV or more."}, "notes": ["The calculation keeps the crystal's symmetry, so it could miss a gap that needs orbitals or charges to order, or atoms to pair.", "The remaining notes are on the crystal's structure and ground state.", "Nearly all the compounds of Am from which the hull is built are copies of like elements' compounds, so a missing competing phase is likelier than usual.", "r²SCAN leaves the 4f electron of trivalent Ce at the Fermi level, which can make an insulator a metal. A partly filled 4f shell has several states in r²SCAN, and a calculation can end in one that is up to 0.1 eV per atom above the lowest.", "A partly filled 5f shell has several states in r²SCAN, and a calculation can end in one that is up to 0.1 eV per atom above the lowest, with another gap and another ranking of the magnetic orders. In our tests, r²SCAN's volumes for metals with moments on americium ran from 4 to 15% too large. In our tests against measurement, r²SCAN bound trivalent americium too weakly, by about 0.8 eV for each Am atom, and tetravalent by 0.4. So it can make americium divalent where it really isn't.", "The ground state's moments on americium are the spins alone, without the orbital moments that spin–orbit coupling brings. In trivalent americium, the usual kind, the orbital moment cancels the spin, so americium may really have no moment.", "r²SCAN can give a metal moments that are too large, or that the real one lacks, and can choose the wrong order."], "caution": "The crystal's structure or ground state is in some doubt; see the notes after the results.", "values": {"band_gap_eV": 0.0}, "structure": {"cell": {"a": 7.141, "c": 17.502}, "sites": [["Ce", "3a", 0, 0, 0], ["Ce", "3b", 0, 0, 0.5], ["Ce", "9d", 0.5, 0, 0.5], ["Am", "9e", 0.5, 0, 0], ["N", "6c", 0, 0, 0.2479], ["N", "18h", 0.163, 0.837, 0.0854]], "relaxed_in": "r²SCAN", "starting_structure": "a guess, made by putting other elements into another crystal's structure, with its cell estimated from like compounds, by learned potentials and a fit to DFT's volumes"}, "ground_state": {"method": "r²SCAN", "program": "dft", "energy_above_hull_meV_per_atom": 2, "band_gap_eV": 0.0, "magnetic_order": "antiferromagnetic"}, "notes_on_the_results": {"notes": ["The remaining notes are on the crystal's structure and ground state.", "In its magnetic order, a distortion shifts atoms by up to 0.01 Å, which is averaged out in the structure that is given.", "Spin–orbit coupling, which is left out, splits the 5f bands of americium, and DFT can miss strong correlation in them, so the real states at the Fermi level may be quite different.", "A further run with spin–orbit coupling ended with markedly other moments than the ground state's, which may or may not be the coupling's doing."]}, "run_times": {"this_property": ["HSE06 single point with band energies, 2 runs (32 atoms, 32 k-points, bands at 6 k-points, spin-polarised): 32 min to 2.4 h each on 32 vCPUs.", "PBEsol+U single point, 3 runs (32 atoms, 4 k-points, spin-polarised): 2.5 to 12 min each on 4 vCPUs (Intel Xeon), summing to 21 min.", "PBEsol+U search for the lowest filling of the orbitals (32 atoms, 4 k-points, spin-polarised, light settings): 18 min on 4 vCPUs (Intel Xeon).", "Together these used 97 vCPU-hours."]}}